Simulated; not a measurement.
{"formula": "Sr4SnSbO", "space_group": "Cmcm", "property": "Mössbauer parameters", "of": {"nucleus": "119Sn"}, "method": {"name": "r²SCAN+rVV10", "program": "dft", "known_error": "In our tests its isomer shifts missed 27 measured ones by 0.12 mm/s on average, and its splittings were typically a quarter off, and too large for tin(II)."}, "notes": ["The parameters are for atoms at rest. Velocities are for the γ ray of 23.87 keV. The splitting has the sign of eQVzz, for the excited level's tabulated quadrupole moment Q of −132 mb (Stone, IAEA, INDC(NDS)-0833, 2021).", "The hyperfine field rests on the calculated magnetic order, leaves out its orbital and dipolar parts, and isn't given as a value. At Sb in Pd₂MnSb it was 15% too large (Phys. Rev. C 13, OSTI 7362589).", "The isomer shift is against CaSnO₃ or SnO₂, from the density at the nucleus by a straight line that is fitted to the measured shifts of 27 sites. How well it ranks similar crystals hasn't been tested.", "Spin–orbit coupling is left out, which can move the gradients at and beside Sn and Sb. In our tests it moved some heavy elements' by next to nothing, and Bi's in Bi₂Se₃ by over half.", "The gradients are those of the magnetic state, whose order, uneven filling of the orbitals or slight distortion can give a site a gradient or an asymmetry that the structure's symmetry forbids."], "caution": "The crystal's structure or ground state is in some doubt; see the notes after the results.", "values": {"sites": {"Sn": {"isomer_shift_mm_per_s": 1.98, "quadrupole_splitting_mm_per_s": -1.11, "Vzz_1e21_V_per_m2": 12.9, "asymmetry": 0.45, "Vzz_axis": "along b (towards a neighbouring Sr)", "contact_hyperfine_field_T": null}}}, "structure": {"cell": {"a": 7.089, "b": 17.127, "c": 7.068}, "sites": [["Sr", "4c", 0, 0.0805, 0.25], ["Sr", "4c", 0, 0.4137, 0.25], ["Sr", "8d", 0.25, 0.25, 0], ["Sn", "4c", 0, 0.6115, 0.25], ["Sb", "4c", 0, 0.8856, 0.25], ["O", "4c", 0, 0.2548, 0.25]], "relaxed_in": "r²SCAN+rVV10", "starting_structure": "a calculated one from the Alexandria database"}, "ground_state": {"method": "r²SCAN+rVV10", "program": "dft", "energy_above_hull_meV_per_atom": 99, "magnetic_order": "antiferromagnetic", "kind_of_order_is_decided_in_this_method": false}, "notes_on_the_results": {"notes": ["At Sn the calculation gives a contact hyperfine field of size 6.3 T.", "By Löwdin's projections, Sn's valence shell holds 1.35 s and 3.14 p electrons, of which the p orbital along the axis of Vzz holds 0.93 electrons, and the two across it 1.11 each on average. These counts move charge from anions to cations, so they compare only between sites with like neighbours, and to about 0.03 electron. In our tests an imbalance of under 0.2 electron followed the gradient poorly. In a few test crystals an s electron was worth about +3.6 mm/s of shift, and a p electron −0.4.", "The remaining notes are on the crystal's structure and ground state.", "The magnetic order is undecided, since the lowest states are too close to rank with confidence. DFT often gives a metal weak moments that the real one lacks, so this one's may not be real."]}, "run_times": {"this_property": ["r²SCAN+rVV10 single point with electric field gradients, 2 runs (28 atoms, spin-polarised): 82 s (60 k-points) and 1.9 min (150 k-points) on 16 vCPUs.", "r²SCAN+rVV10 single point (28 atoms, 100 k-points, spin-polarised): 1.9 min on 16 vCPUs (AMD EPYC).", "Together these used 84 vCPU-minutes."]}}